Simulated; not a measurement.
{"formula": "TlPb8O4Br9", "space_group": "P4/n", "property": "electric field gradients and quadrupole couplings", "method": {"name": "r²SCAN+rVV10", "program": "dft", "known_error": "In our tests on 74 crystals, 83 quadrupole couplings of various elements lay typically 10% from the measured ones, and within 25% four times in five, though small ones can be far off."}, "notes": ["The gradients are for atoms at rest. Vzz is the tensor's principal value of largest size. A coupling is the size of eQVzz/h, for the isotope's tabulated quadrupole moment Q (Stone, IAEA, INDC(NDS)-0833, 2021). A site's number counts its element's sites in the structure's order.", "Spin–orbit coupling is left out, which can move the gradients at and beside Tl and Pb. In our tests it moved some heavy elements' by next to nothing, and Bi's in Bi₂Se₃ by over half.", "We haven't compared a gradient at Tl, Pb1 and Pb2 with measurement, so the known error doesn't cover it.", "The remaining notes are on the crystal's structure and ground state.", "The gap in r²SCAN+rVV10 is typically 20 to 30% too narrow, by our tests.", "With spin–orbit coupling a gap in r²SCAN+rVV10 is usually too narrow, so it needn't be nearer the real one than the gap without."], "caution": "The crystal's structure or ground state is in some doubt; see the notes after the results.", "structure": {"origin_choice": 2, "cell": {"a": 12.287, "c": 8.18}, "sites": [["Tl", "2c", 0.25, 0.25, 0.3314], ["Pb", "8g", 0.017, 0.6693, 0.1737], ["Pb", "8g", 0.1098, 0.694, 0.6464], ["O", "8g", 0.1418, 0.7038, 0.3712], ["Br", "2a", 0.25, 0.75, 0], ["Br", "8g", 0.0402, 0.1308, 0.1156], ["Br", "8g", 0.0685, 0.1301, 0.5922]], "relaxed_in": "r²SCAN+rVV10", "starting_structure": "a calculated one from the Materials Project"}, "values": {"sites": {"Tl": {"Vzz_1e21_V_per_m2": 0.165, "asymmetry": 0.0}, "Pb1": {"Vzz_1e21_V_per_m2": -32.4, "asymmetry": 0.1}, "Pb2": {"Vzz_1e21_V_per_m2": -40.9, "asymmetry": 0.29}, "O": {"Vzz_1e21_V_per_m2": 1.55, "asymmetry": 0.67, "isotope": "17O", "quadrupole_coupling_size_MHz": 0.958, "highest_NQR_line_MHz": 0.268}, "Br1": {"Vzz_1e21_V_per_m2": -2.84, "asymmetry": 0.0, "Vzz_axis": "along c", "isotope": "79Br", "quadrupole_coupling_size_MHz": 21.2, "highest_NQR_line_MHz": 10.6}, "Br2": {"Vzz_1e21_V_per_m2": 11.7, "asymmetry": 0.1, "Vzz_axis": "towards a neighbouring Pb", "isotope": "79Br", "quadrupole_coupling_size_MHz": 87.5, "highest_NQR_line_MHz": 43.8}, "Br3": {"Vzz_1e21_V_per_m2": 11.4, "asymmetry": 0.64, "Vzz_axis": "towards a neighbouring Pb", "isotope": "79Br", "quadrupole_coupling_size_MHz": 85.0, "highest_NQR_line_MHz": 45.3}}}, "ground_state": {"method": "r²SCAN+rVV10", "program": "dft", "energy_above_hull_meV_per_atom": 0, "magnetic_order": "none"}, "notes_on_the_results": {"notes": ["By Löwdin's projections, Br1's p orbital along the axis of Vzz holds 1.80 electrons, and the two across it 1.81 each on average; Br2's p orbital along the axis of Vzz holds 1.73 electrons, and the two across it 1.85 each on average; Br3's p orbital along the axis of Vzz holds 1.72 electrons, and the two across it 1.84 each on average. These counts move charge from anions to cations, so they compare only between sites with like neighbours, and to about 0.03 electron. In our tests an imbalance of under 0.2 electron followed the gradient poorly.", "The remaining notes are on the crystal's structure and ground state.", "The ground state's band edges weren't searched for again with spin–orbit coupling, so its gap with that may be too wide."]}, "run_times": {"this_property": ["r²SCAN+rVV10 single point with electric field gradients (44 atoms, 45 k-points): 26 s on 16 vCPUs (AMD EPYC).", "r²SCAN+rVV10 single point (44 atoms, 45 k-points): 41 s on 16 vCPUs (AMD EPYC).", "Together these used 18 vCPU-minutes."]}}